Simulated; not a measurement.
{"formula": "SrPdAgGe2", "space_group": "I-4m2", "property": "Bader charges", "method": {"name": "r²SCAN, with Bader's analysis of the density", "program": "our DFT code", "known_error": "In our tests on over 100 crystals, our DFT code's and VASP's mean charges of an element differed by 0.01 e in the median, and by about 0.3 e at most, in perchlorates, where our DFT code's match a calculation with all the electrons."}, "notes": ["A Bader charge is not an oxidation state: in a salt it's usually smaller, and in an alloy it also counts how the atoms share the space.", "Our own script averages the atoms' charges, and gives any maximum of the density on a bond between two like atoms of a non-metal or metalloid to those atoms.", "Electrons between the atoms, as in an electride, count as an atom's unless the density has a maximum there."], "values": {"mean_charges_e": {"Sr": 1.41, "Pd": -0.57, "Ag": -0.27, "Ge": -0.28}, "mean_basin_volumes_Å3": {"Sr": 18.6, "Pd": 21.6, "Ag": 20.4, "Ge": 21.1}}, "structure": {"cell": {"a": 4.452, "c": 10.378}, "sites": [["Sr", "2a", 0, 0, 0], ["Pd", "2c", 0, 0.5, 0.25], ["Ag", "2d", 0, 0.5, 0.75], ["Ge", "4e", 0, 0, 0.3785]], "relaxed_in": "r²SCAN", "starting_structure": "a calculated one from the Alexandria database"}, "ground_state": {"method": "r²SCAN", "program": "our DFT code", "energy_above_hull_meV_per_atom": 31, "magnetic_order": "none"}, "run_times": {"this_property": ["Our DFT code, r²SCAN single point with Bader charges (5 atoms, 864 k-points): 21 s on 4 vCPUs (AMD EPYC)."]}}